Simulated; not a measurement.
{"property": "formation energy and charge levels of a defect in a 2D semiconductor or insulator", "host": "monolayer PtS₂ (1T)", "formula": "PtS2", "defect": "an adatom of Sb", "symbol": "Sb_ad", "series": ["Adatoms on monolayer PtS₂, with what is put in changing", "Monolayers with Sb as an adatom, with the host changing"], "method": "Plane-wave PAW DFT in our DFT code, on a free-standing monolayer that repeats only in its plane, with no symmetry and no vibrations. r²SCAN+rVV10 made 103 rough relaxations in a cell of 36 sites at one k-point, from different sites, remade bonds, random moves and net spins, and from the lowest neutral shapes among 120 relaxations in the learned potential PET-MAD and in another. r²SCAN+rVV10 relaxed the lowest few at each charge in the main cell of 75 sites at Γ, and HSE06, which has no dispersion here, relaxed the lowest few of those, and each charge's shape at the next. r²SCAN+rVV10 also tried HSE06's lowest. rev-vdW-DF2 relaxed only r²SCAN+rVV10's lowest, or failing that HSE06's. Each of these three functionals has its own lattice, which is held. Forces were brought under 0.025 eV/Å. The charges from −2 to +2 were tried. The screened hybrid is a single point on HSE06's structure. It is r²SCAN with a share of exact exchange that follows the sheet's calculated screening, from 7% at short range to 100% at long range. Spin–orbit coupling is only in the values that name it, which are single points with any moment along the normal. Each listed charge's lowest state in the main cell was tested by our DFT code's search for lower electronic states. A charged cell is corrected to a lone defect by our own form of the dielectric-slab correction (after Komsa and others, Phys. Rev. X 4, 031044), with r²SCAN+rVV10's static polarisabilities and the far atoms' potentials.", "lab_check_and_known_error": "This kind missed its lab check for levels, sites and ionisation energies, and passed it for the type of doping. The levels were measured by tunnelling in Mo and W dichalcogenides on substrates, while these sheets are free, and are themselves uncertain by 0.1 to 0.35 eV. With spin–orbit shifts added, HSE06's one-electron levels missed 21 measured depths by 0.30 eV on average (14% of the gap, against a mark of 10%), mostly by being shallower, and ordered 87% of clearly different pairs rightly. Its charge transition levels missed 12 by 0.29 eV (15%), the screened hybrid's by 0.27 (14%), and both ordered only 55% rightly. HSE06 had the measured type of doping in 24 of 26 cases, and the site, shape or spin in 10 of 14, some of them measured on thicker crystals, and two hosts' ionisation energies missed by 3% on average. Before doubtful measurements were set aside those were 25 of 29, 10 of 15 and, for three hosts, 6%. No formation energy was checked against a measurement. In r²SCAN+rVV10, and mostly in Mo and W dichalcogenides, a cell about twice as large moved formation energies and levels by 0.02 eV on average (under 1% of the mean energy or gap), though a shallow carrier's can move by 0.2. In that functional VASP repeated 49 formation energies to 0.02 eV on average (0.7% of their mean size), and 99 levels to under 0.01 eV (0.3% of the gap). In 59 cases from across this kind, a search with three times the starts found an HSE06 state that was over 0.1 eV lower (4% of a typical gap) at 10 of 195 charges, by up to 0.85 eV, though at none in a Mo or W dichalcogenide.", "definitions": "A defect counts as named while its guests stay near their sites and no other atom leaves its own by most of a bond. Other defects of the same atoms, such as swaps, weren't searched in full. Charge transition levels are thermodynamic, between the lowest shapes and spins found at each charge, and include the weakly screened energy of charging a sheet in vacuum. Of the band gaps, only the screened hybrid's and G₀W₀'s have that energy too, so a level just beyond another method's edge (a negative depth) can be inside a free sheet's gap. The screened hybrid's depths can be a few tenths of an eV too large, as its gap is mostly wider than G₀W₀'s and lacks spin–orbit coupling. A substrate or a dielectric would narrow the gap, and make donors and acceptors shallower. A carrier spreads over the cell if its mean weight on the outer half of the atoms is over 60% of that on all. A charge that is only such a carrier isn't counted, and a method that doesn't hold a charge has no value for its levels. A defect that is positive at mid-gap acts as a donor, and one that is negative as an acceptor, while a neutral one may still be a deep trap. There two charges are given where a level lies within 0.1 eV, and a neutral defect's spread carrier counts as given up. The screening length is 2π times the in-plane polarisability. One-electron levels are Kohn–Sham eigenvalues above that method's valence band, aligned by the far atoms with no charge correction. They're among the ten bands on either side of the last filled one, less those that spread over the cell. Without spin or spin–orbit coupling each holds two electrons. HSE06's solid reservoirs have r²SCAN+rVV10's cells, which are scaled to its own minimum unless they hold layers, chains or molecules. In a limit that is rich in one of the host's elements, the monolayer sets the other's, and no further compound is considered. A method in which the monolayer is unstable against its elements has no such limits. Heights count from the bent sheet, and nearest atoms are in Å from the defect's middle, with z along the normal. Moments are Hirshfeld's. A small v is a vacancy.", "notes": ["HSE06 suits metals poorly, so its formation energies that rest on metallic Pt are less sure, though the levels don't rest on that. In HSE06, r²SCAN+rVV10 and rev-vdW-DF2 that metal has a cohesion of about 4.9, 6.1 and 5.9 eV an atom.", "In r²SCAN+rVV10 the level to the charge -2 lies well inside the conduction band, and isn't listed.", "In the screened hybrid the charge +2 is stable over less than 0.15 eV, which is within the method's error."], "host_values": {"lattice_constants_Å": {"HSE06": [3.525], "r²SCAN+rVV10": [3.524], "rev-vdW-DF2": [3.551]}, "bonds_in_HSE06_Å": {"Pt–S": [2.38]}, "band_gap_eV": {"HSE06": 2.69, "screened hybrid": 3.16, "r²SCAN+rVV10": 2.06, "rev-vdW-DF2": 1.76, "r²SCAN+rVV10 with spin–orbit coupling": 2.02, "G₀W₀ from r²SCAN, on HSE06's structure": 3.03}, "valence_band_from_the_vacuum_eV": {"HSE06": -7.02, "screened hybrid": -7.26, "r²SCAN+rVV10": -6.68, "rev-vdW-DF2": -6.56, "r²SCAN+rVV10 with spin–orbit coupling": -6.6}, "static_screening_length_in_r²SCAN+rVV10_Å": 37.1, "carriers_trapped_by_the_perfect_sheet": {"about": "In the same cells and methods, the sheet with no defect was searched for a pair of holes or of electrons that traps itself, from joined atoms and broken bonds, and in HSE06 for a single carrier, from a few distortions. A positive depth means that they are lower trapped than in the band, and a negative one that the state is metastable. No barrier to trapping was calculated, and none of this was checked against a measurement.", "states": [{"carriers": "an electron", "structure_in_HSE06": "No bond is made or broken. The largest moment is 0.37 μB, on Pt.", "transition": "(0/-1)", "below_the_conduction_band_eV": {"HSE06": -0.29, "screened hybrid": 0.0}}, {"carriers": "a hole", "structure_in_HSE06": "No bond is made or broken. The largest moment is 0.27 μB, on S.", "transition": "(+1/0)", "above_the_valence_band_eV": {"HSE06": -0.38}}]}, "formation_energy_eV_per_formula_unit": {"HSE06": -1.43, "r²SCAN+rVV10": -1.1, "rev-vdW-DF2": -0.99}}, "formation_energy_when_neutral_eV": {"from solid Sb (R-3m)": {"HSE06": 1.77, "r²SCAN+rVV10": 1.72, "rev-vdW-DF2": 1.59}}, "energy_released_as_the_free_neutral_atom_joins_the_sheet_eV": {"HSE06": 0.73, "r²SCAN+rVV10": 1.07, "rev-vdW-DF2": 1.33}, "charge_with_the_Fermi_level_at_mid_gap": {"HSE06": "0", "screened hybrid": "0", "r²SCAN+rVV10": "0", "rev-vdW-DF2": "0"}, "charges_stable_within_the_gap": {"HSE06": [1, 0, -1], "screened hybrid": [2, 1, 0, -1]}, "charge_transition_levels": [{"transition": "(+2/+1)", "from_the_vacuum_eV": {"HSE06": -7.24, "screened hybrid": -7.26, "r²SCAN+rVV10": -7.19, "rev-vdW-DF2": -7.05, "r²SCAN+rVV10 with spin–orbit coupling": -7.18}, "above_the_valence_band_eV": {"HSE06": -0.22, "screened hybrid": 0.0, "r²SCAN+rVV10": -0.51, "rev-vdW-DF2": -0.48, "r²SCAN+rVV10 with spin–orbit coupling": -0.58}, "below_the_conduction_band_eV": {"HSE06": 2.91, "screened hybrid": 3.16, "r²SCAN+rVV10": 2.57, "rev-vdW-DF2": 2.24, "r²SCAN+rVV10 with spin–orbit coupling": 2.6}, "notes_on_the_results": {"caution": ["In HSE06 the perfect sheet's own level for trapped holes is deeper than this one or within 0.2 eV of it, so in this step the defect holds them little better, if at all."]}}, {"transition": "(+1/0)", "from_the_vacuum_eV": {"HSE06": -6.08, "screened hybrid": -6.1, "r²SCAN+rVV10": -6.13, "rev-vdW-DF2": -6.34, "r²SCAN+rVV10 with spin–orbit coupling": -6.11}, "above_the_valence_band_eV": {"HSE06": 0.94, "screened hybrid": 1.16, "r²SCAN+rVV10": 0.55, "rev-vdW-DF2": 0.22, "r²SCAN+rVV10 with spin–orbit coupling": 0.49}, "below_the_conduction_band_eV": {"HSE06": 1.75, "screened hybrid": 2.0, "r²SCAN+rVV10": 1.51, "rev-vdW-DF2": 1.54, "r²SCAN+rVV10 with spin–orbit coupling": 1.53}}, {"transition": "(0/-1)", "from_the_vacuum_eV": {"HSE06": -5.42, "screened hybrid": -5.42, "r²SCAN+rVV10": -5.38, "rev-vdW-DF2": -5.45, "r²SCAN+rVV10 with spin–orbit coupling": -5.36}, "above_the_valence_band_eV": {"HSE06": 1.6, "screened hybrid": 1.85, "r²SCAN+rVV10": 1.3, "rev-vdW-DF2": 1.11, "r²SCAN+rVV10 with spin–orbit coupling": 1.24}, "below_the_conduction_band_eV": {"HSE06": 1.09, "screened hybrid": 1.31, "r²SCAN+rVV10": 0.76, "rev-vdW-DF2": 0.65, "r²SCAN+rVV10 with spin–orbit coupling": 0.77}}], "agreement_of_the_methods": "HSE06, r²SCAN+rVV10 and rev-vdW-DF2 agree on the sign of the formation energy from the elements, and span 0.18 eV, or 10% of the largest. HSE06, screened hybrid, r²SCAN+rVV10 and rev-vdW-DF2 agree on its charge at mid-gap. From the vacuum, the 4 functionals' (+2/+1) levels span 0.21 eV, or 8% of HSE06's gap. From the vacuum, the 4 functionals' (+1/0) levels span 0.26 eV, or 10% of HSE06's gap. From the vacuum, the 4 functionals' (0/-1) levels span 0.07 eV, or 3% of HSE06's gap.", "states": [{"charge": 2, "method": "HSE06", "net_spin_μB": 1, "structure": "One Sb lies 1.93 Å beyond the sheet's outer plane of atoms, bridging two atoms, with 2 S at 2.53 Å.", "largest_moments_μB": ["Sb 0.77"], "Bader_charges_e": ["Sb +1.08"], "one_electron_levels_in_the_gap_eV": {"HSE06": ["1.68: up, empty, 48% on S, 30% on Pt, 22% on Sb", "1.97: up, empty, 40% on S, 34% on Sb, 26% on Pt", "2.49: up, empty, 61% on S, 39% on Pt", "2.62 (×2): up, empty, 60% on S, 39% on Pt", "1.38: down, empty, 47% on Sb, 36% on S, 17% on Pt", "1.87: down, empty, 43% on S, 29% on Sb, 28% on Pt", "2.13: down, empty, 42% on S, 29% on Sb, 28% on Pt", "2.49: down, empty, 61% on S, 39% on Pt", "2.63 (×2): down, empty, 60% on S, 39% on Pt"], "r²SCAN+rVV10 with spin–orbit coupling": ["0.78: empty", "1.05: empty", "1.20: empty", "1.35: empty", "1.48: empty", "1.75 (×2): empty", "1.90 (×4): empty"]}, "charge_correction_eV": 3.67, "nearest_atoms": ["Sb 0.00 0.00 3.22", "S -0.98 -1.38 1.34", "S 0.70 1.54 1.34", "Pt 0.79 -0.45 0.01", "S 2.55 -1.47 1.26"], "next_states_found": [{"higher_by_eV": {"HSE06": 0.23}, "net_spin_μB": 1, "structure": "One Sb lies 1.36 Å beyond the sheet's outer plane of atoms, in line with a site of Pt along the normal, with 3 S at 2.48 and 2.59 (×2) Å and 1 Pt at 2.73 Å. Of the host's atoms, these have drawn apart: Pt–S from 2.38 to 3.21 Å. The sheet bends by 0.2 Å across the cell."}]}, {"charge": 1, "method": "HSE06", "net_spin_μB": 2, "structure": "One Sb lies 2.45 Å beyond the sheet's outer plane of atoms, in line with a site of S along the normal, with 1 S at 2.47 Å.", "largest_moments_μB": ["Sb 1.74"], "Bader_charges_e": ["Sb +0.64"], "one_electron_levels_in_the_gap_eV": {"HSE06": ["2.37: up, empty, 50% on S, 35% on Pt, 14% on Sb", "2.04 (×2): down, empty, 51% on Sb, 32% on S, 17% on Pt", "2.51: down, empty, 54% on S, 38% on Pt, 8% on Sb"], "r²SCAN+rVV10 with spin–orbit coupling": ["0.03: filled", "1.24: empty", "1.50: empty", "1.70: empty", "1.81: empty"]}, "charge_correction_eV": 1.01, "nearest_atoms": ["Sb 0.00 0.00 3.71", "S -0.01 0.01 1.24", "Pt -0.01 -2.06 0.04", "Pt 1.78 1.04 0.04", "Pt -1.80 1.04 0.04", "S 1.76 -3.07 1.26", "S 3.54 0.01 1.26", "S -1.78 -3.06 1.26", "S 1.77 3.07 1.26"], "next_states_found": [{"higher_by_eV": {"HSE06": 0.16}, "net_spin_μB": 0, "structure": "One Sb lies 1.88 Å beyond the sheet's outer plane of atoms, bridging two atoms, with 2 S at 2.51 Å."}, {"higher_by_eV": {"HSE06": 0.17}, "net_spin_μB": 0, "structure": "One Sb lies 1.20 Å beyond the sheet's outer plane of atoms, with 3 S at 2.46 and 2.70 (×2) Å and 1 Pt at 2.56 Å. Of the host's atoms, these have drawn apart: Pt–S from 2.38 to 3.51 Å. The sheet bends by 0.2 Å across the cell."}]}, {"charge": 0, "method": "HSE06", "net_spin_μB": 1, "structure": "One S lies 0.45 Å outwards and 0.90 Å sideways from a site of S, with 2 Pt at 2.38 Å and 1 Sb at 2.40 Å. From it, that site's other neighbours are 1 Pt at 3.48 Å. One Sb lies 1.34 Å outwards and 1.33 Å sideways from a site of S, with 1 S at 2.40 Å and 1 Pt at 2.60 Å. The sheet bends by 0.2 Å across the cell.", "largest_moments_μB": ["Sb 0.65"], "Bader_charges_e": ["S -0.49", "Sb +0.82"], "one_electron_levels_in_the_gap_eV": {"HSE06": ["0.57: up, filled, 62% on S, 26% on Pt, 12% on Sb", "0.80: up, filled, 47% on Sb, 39% on S, 14% on Pt", "0.59: down, filled, 63% on S, 26% on Pt, 11% on Sb", "2.09: down, empty, 39% on S, 38% on Sb, 22% on Pt"], "r²SCAN+rVV10 with spin–orbit coupling": ["0.48 (×2): filled", "0.62: filled", "1.42: empty"]}, "nearest_atoms": ["S 0.00 1.11 1.88", "Sb 0.00 -1.11 2.76", "Pt 1.76 1.34 0.29", "Pt -1.76 1.34 0.29", "Pt 0.00 -2.00 0.31", "S -1.65 -0.76 -0.82", "S 1.65 -0.76 -0.82", "S -1.83 -3.04 1.38", "S 1.83 -3.04 1.38", "S -1.82 3.45 1.36", "S 1.81 3.45 1.36", "S 0.00 2.28 -0.99", "S -3.55 0.24 1.44", "S 3.55 0.24 1.44"], "next_states_found": [{"higher_by_eV": {"HSE06": 0.2}, "net_spin_μB": 1, "structure": "One S lies 1.20 Å outwards and 1.28 Å sideways from a site of S, with 1 Sb at 2.30 Å and 1 Pt at 2.37 Å. From it, that site's other neighbours are 2 Pt at 3.80 Å. One Sb lies 0.89 Å outwards and 1.00 Å sideways from a site of S, with 1 S at 2.30 Å and 2 Pt at 2.70 Å. The sheet bends by 0.3 Å across the cell."}, {"higher_by_eV": {"HSE06": 0.48}, "net_spin_μB": 1, "structure": "One Sb lies 2.32 Å beyond the sheet's outer plane of atoms, leaning from its nearest atom, with 1 S at 2.39 Å."}]}, {"charge": -1, "method": "HSE06", "net_spin_μB": 0, "structure": "One S lies 1.20 Å outwards and 1.32 Å sideways from a site of S, with 1 Sb at 2.33 Å and 1 Pt at 2.35 Å. From it, that site's other neighbours are 2 Pt at 3.84 Å. One Sb lies 0.78 Å outwards and 0.95 Å sideways from a site of S, with 1 S at 2.33 Å and 2 Pt at 2.63 Å. The sheet bends by 0.3 Å across the cell.", "Bader_charges_e": ["S -0.61", "Sb +0.96"], "one_electron_levels_in_the_gap_eV": {"HSE06": ["0.02: filled, 86% on S, 13% on Pt", "0.17: filled, 79% on S, 19% on Pt", "0.63: filled, 55% on S, 25% on Pt, 19% on Sb", "0.76: filled, 65% on S, 26% on Pt, 9% on Sb"], "r²SCAN+rVV10 with spin–orbit coupling": ["0.05 (×2): filled", "0.15 (×2): filled", "0.49 (×2): filled", "0.67 (×2): filled"]}, "charge_correction_eV": 0.8, "nearest_atoms": ["S 0.00 -1.20 2.71", "Sb 0.00 1.08 2.24", "Pt 1.80 1.22 0.33", "Pt -1.80 1.22 0.33", "Pt 0.00 -2.12 0.54", "S -1.62 -0.89 -0.67", "S 1.62 -0.89 -0.67", "S 0.00 2.10 -0.90", "S -1.88 -3.17 1.49", "S 1.88 -3.17 1.49", "S 1.85 3.36 1.34", "S -1.85 3.36 1.34", "S -3.60 0.16 1.46", "S 3.60 0.16 1.46"], "next_states_found": [{"higher_by_eV": {"HSE06": 0.71}, "net_spin_μB": 0, "structure": "One Sb lies 1.38 Å beyond the sheet's outer plane of atoms, bridging two atoms, with 1 S at 2.36 Å and 1 Pt at 2.64 Å. Of the host's atoms, these have drawn apart: Pt–S from 2.38 to 3.43 Å. The sheet bends by 0.2 Å across the cell."}]}], "lowest_neutral_shapes_of_the_search": [{"method": "r²SCAN+rVV10, roughly, in the small cell", "above_the_lowest_eV": 0.0, "net_spin_μB": 1, "structure": "One S lies 0.43 Å outwards and 0.89 Å sideways from a site of S, with 2 Pt at 2.39 Å and 1 Sb at 2.40 Å. From it, that site's other neighbours are 1 Pt at 3.46 Å. One Sb lies 1.34 Å outwards and 1.32 Å sideways from a site of S, with 1 S at 2.40 Å and 1 Pt at 2.61 Å."}, {"method": "r²SCAN+rVV10, roughly, in the small cell", "above_the_lowest_eV": 0.08, "net_spin_μB": 1, "structure": "One S lies 1.20 Å outwards and 1.28 Å sideways from a site of S, with 1 Sb at 2.31 Å and 1 Pt at 2.39 Å. From it, that site's other neighbours are 2 Pt at 3.81 Å. One Sb lies 0.86 Å outwards and 1.00 Å sideways from a site of S, with 1 S at 2.31 Å and 2 Pt at 2.68 and 2.70 Å. The sheet bends by 0.2 Å across the cell."}, {"method": "r²SCAN+rVV10, roughly, in the small cell", "above_the_lowest_eV": 0.2, "net_spin_μB": 1, "structure": "One Sb lies 2.34 Å beyond the sheet's outer plane of atoms, leaning from its nearest atom, with 1 S at 2.37 Å."}, {"method": "r²SCAN+rVV10, roughly, in the small cell", "above_the_lowest_eV": 0.34, "net_spin_μB": 3, "structure": "One Sb lies 2.16 Å beyond the sheet's outer plane of atoms, in line with a site of S on the sheet's far side along the normal, with 1 S at 2.60 Å."}], "run_times": ["r²SCAN+rVV10 single point in our DFT code (36 atoms): 13 s on 4 vCPUs (AMD EPYC).", "r²SCAN+rVV10 rough relaxations of the search, up to eight in turn, in our DFT code, 17 runs (37 atoms): 44 to 2,727 s each on 4 vCPUs (AMD EPYC, Intel Xeon).", "relaxations with a learned potential, and not DFT (37 atoms): 8 s on one shared H100.", "relaxations with the learned potential PET-MAD, and not DFT (37 atoms): 78 s on 16 vCPUs (AMD EPYC).", "r²SCAN+rVV10 single point in our DFT code, 6 runs (75 to 76 atoms): 23 to 73 s each on 16 vCPUs (AMD EPYC).", "r²SCAN+rVV10 relaxation in our DFT code, 14 runs (76 atoms): 58 to 409 s each on 16 vCPUs (AMD EPYC, Intel Xeon).", "HSE06 single point in our DFT code (75 atoms): 12 s on one H200.", "HSE06 relaxation in our DFT code, 12 runs (76 atoms): 12 to 28 s each on one H100.", "HSE06 search for a lower electronic state in our DFT code, 5 runs (76 atoms): 19 to 42 s each on one H100.", "r²SCAN+rVV10 search for a lower electronic state in our DFT code, 5 runs (76 atoms): 103 to 1,064 s each on 16 vCPUs (AMD EPYC, Intel Xeon).", "screened hybrid single point in our DFT code (75 atoms): 20 s on one H200.", "screened hybrid single point with a search for a lower electronic state in our DFT code, 4 runs (76 atoms): 29 to 79 s each on one H100.", "rev-vdW-DF2 single point in our DFT code (75 atoms): 12 s on 16 vCPUs (AMD EPYC).", "rev-vdW-DF2 relaxation with a search for a lower electronic state in our DFT code, 4 runs (76 atoms): 72 to 213 s each on 16 vCPUs (AMD EPYC, Intel Xeon).", "r²SCAN+rVV10 spin–orbit single point in our DFT code (75 atoms): 12 s on one H200.", "r²SCAN+rVV10 spin–orbit single point with a search for a lower electronic state in our DFT code, 4 runs (76 atoms): 18 to 29 s each on one H100."]}